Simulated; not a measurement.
{"formula": "PrRhC2", "space_group": "Amm2", "property": "orbital make-up of the electronic states", "method": {"name": "r²SCAN, with Löwdin's projections of the states", "program": "our DFT code", "known_error": "In our tests on 61 crystals, our DFT code and VASP agreed within 0.05 eV on a centre and 1 point on a share nine times in ten, but another choice of orbitals often changes a share by 10 to 60% of itself, and typically moves a centre by 0.1 eV, or by 0.3 for an early metal's d and 0.7 for a metal's p."}, "notes": ["Our DFT code projects the states on free atoms' orbitals, made orthogonal by Löwdin's method, and our own script averages over energy, so counts and shares are approximate.", "A shell's centre is the mean energy of the middle 80% of its filled states, over all its element's atoms, and its marks are the means around their 10% and 90% points. Its count includes its share of the bonds, so a formally empty shell has one too.", "Energies are from the Fermi level, and states are counted down to −12 eV, or −17 for Pr 5d and C 2p. A shell may have gaps between its marks, so its centre is a mean and needn't be a level. Weight in a distant band can pull a mark far out, and the centre too.", "Densities of states are of both spins, and are converged to about 5%, except beside narrow peaks and in dips. Those at the Fermi level are averaged over about 0.1 eV, so beside a steep edge they take in its tail.", "The rest of the states lies in shells that aren't named, such as most elements' outer s, or in no orbital, as between the atoms. Most metals' empty p shells aren't projected on, so their neighbours' counts and shares take in part of that weight.", "The d shell of Pr is wide enough to take in part of the neighbours' states, so its weight in the filled states and at the Fermi level can be too high.", "The remaining notes are on the crystal's structure and ground state.", "The crystal lies 11 meV per atom above another structure of this formula, one built by analogy with a form of PrCoC₂, in space group Cc.", "A real form can lie above another if it is made at high pressure or temperature. DFT can also misrank two forms, as r²SCAN puts rutile above anatase, and hcp Co above bcc.", "Pr is calculated as trivalent, with its 4f electrons held in the core, so their moment and levels are left out. Its PAW file is pslibrary's, regenerated with an added f projector that was set by agreement with VASP."], "values": {"filled_shells": {"Pr 5d": {"electrons_per_atom": 1.9, "centre_eV": -3.5, "lower_mark_eV": -8.7, "upper_mark_eV": -0.8}, "Rh 4d": {"electrons_per_atom": 8.1, "centre_eV": -2.74, "lower_mark_eV": -6.0, "upper_mark_eV": -1.0}, "C 2p": {"electrons_per_atom": 3.2, "centre_eV": -5.08, "lower_mark_eV": -10.0, "upper_mark_eV": -1.6}}, "states_at_the_fermi_level_per_eV_per_atom": 0.18, "mean_states_per_eV_per_atom_in_ranges_from_the_fermi_level": {"−1.5 to 0 eV": 0.45, "−0.3 to 0 eV": 0.16, "0 to 0.3 eV": 0.21, "0 to 1.5 eV": 0.3}, "shares_at_the_fermi_level_percent": {"Rh 4d": 35, "Pr 5d": 29, "C 2p": 25, "the rest": 12}, "states_at_the_fermi_level_per_eV_per_atom_of_its_element": {"Pr 5d": 0.21, "Rh 4d": 0.25, "C 2p": 0.089}}, "structure": {"cell": {"a": 3.773, "b": 4.704, "c": 6.621}, "sites": [["Pr", "2a", 0, 0, 0], ["Rh", "2b", 0.5, 0, 0.3767], ["C", "4e", 0.5, 0.1427, 0.6853]], "relaxed_in": "r²SCAN", "starting_structure": "a calculated one from the Materials Project"}, "ground_state": {"method": "r²SCAN", "program": "our DFT code", "energy_above_hull_meV_per_atom": 11, "magnetic_order_without_4f_moments": "none"}, "notes_on_the_results": {"notes": ["Within 1.5 eV of the Fermi level the density of states, per eV and atom and averaged over about 0.1 eV, is highest (0.85) at the lower end of that range. Within 1.5 eV of the Fermi level it is lowest (0.15) at −0.20 eV."]}, "run_times": {"this_property": ["Our DFT code, r²SCAN single point with density of states (4 atoms, 810 k-points, 17×17×17 k-mesh for the density of states): 88 s on 4 vCPUs (Intel Xeon)."]}}